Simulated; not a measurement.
{"formula": "Ca2Br3Cl", "space_group": "C2/m", "property": "spin–orbit splittings at the band edges", "method": {"name": "r²SCAN with spin–orbit coupling", "program": "dft", "known_error": "In our tests on 11 semiconductors with no atom heavier than tellurium, r²SCAN's split-off energies were typically 5% under the measured ones (in Carrier and Wei, arXiv:cond-mat/0403409), while its gaps are usually too narrow, and its spin splittings have had only one test against measurement (Sakano et al., arXiv:1205.3005)."}, "notes": ["The bands, and so the gap, were made self-consistent with spin–orbit coupling, with no atom moved.", "The crystal has an inversion, which with time reversal keeps every level twofold, so no band's spins are split.", "Coordinates of k are in the reciprocal axes of the conventional cell.", "The remaining notes are on the crystal's structure and ground state.", "The gap of a halide in r²SCAN+rVV10 is typically 25 to 35% too narrow, by our tests."], "caution": "Some of these results are doubtful; see the notes after them.", "values": {"r²SCAN_gap_without_the_coupling_eV": 5.06, "r²SCAN_gap_with_the_coupling_eV": 4.98, "valence_top_at": "Γ", "conduction_bottom_at": "zone-boundary point k = (1, 0, 0)", "valence_spin_splitting_meV": 0, "valence_spin_splitting_coefficient_α_eV_Å": 0, "conduction_spin_splitting_meV": 0, "conduction_spin_splitting_coefficient_α_eV_Å": 0}, "structure": {"cell": {"a": 17.119, "b": 4.202, "c": 12.408, "beta": 123.67}, "sites": [["Ca", "4i", 0.1251, 0, 0.3629], ["Ca", "4i", 0.3773, 0, 0.1223], ["Br", "4i", 0.0619, 0, 0.6894], ["Br", "4i", 0.1885, 0, 0.0691], ["Br", "4i", 0.3186, 0, 0.4454], ["Cl", "4i", 0.4403, 0, 0.81]], "relaxed_in": "r²SCAN+rVV10", "starting_structure": "a calculated one from the Alexandria database"}, "ground_state": {"method": "r²SCAN+rVV10", "program": "dft", "energy_above_hull_meV_per_atom": 10, "magnetic_order": "none"}, "notes_on_the_results": {"notes": ["Without the coupling, the valence edge at Γ has three levels within 347 meV. With it, the second pair of levels there lies 239 meV lower than the first, and the third 518 meV lower. The closest fit to one threefold level has a split-off energy of 324 meV. That doesn't count as a value, since levels so far apart may be unrelated, and fit by chance.", "Without the coupling, the conduction edge isn't a threefold level that lies clear of the other bands, so it gets no split-off energy."]}, "run_times": {"this_property": ["r²SCAN single point, 2 runs (12 atoms): 12 s (108 k-points) and 19 s (36 k-points) on 4 vCPUs.", "r²SCAN single point with band energies (12 atoms, 36 k-points, bands at 64 k-points): 8 s on 16 vCPUs (AMD EPYC).", "r²SCAN single point with band energies (12 atoms, 36 k-points, bands at 27 k-points): 13 s on 4 vCPUs (AMD EPYC).", "r²SCAN+SOC single point with band energies (12 atoms, 36 k-points, with a search for the band edges over many further k-points): 13 s on 16 vCPUs (AMD EPYC).", "Together these used 8.5 vCPU-minutes."]}}